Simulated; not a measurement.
{"formula": "Mg5Ga5Al2", "space_group": "C2/m", "property": "Bader charges", "method": {"name": "r²SCAN, with Bader's analysis of the density", "program": "our DFT code", "known_error": "In our tests on over 100 crystals, our DFT code's and VASP's mean charges of an element differed by 0.01 e in the median, and by about 0.3 e at most, in perchlorates, where our DFT code's match a calculation with all the electrons."}, "notes": ["Sites are numbered by element in the order of the structure's list, and are given only where an element's atoms differ by 0.05 e or more.", "A Bader charge is not an oxidation state: in a salt it's usually smaller, and in an alloy it also counts how the atoms share the space.", "Our own script averages the atoms' charges, and gives any maximum of the density on a bond between two like atoms of a non-metal or metalloid to those atoms.", "Electrons between the atoms, as in an electride, count as an atom's unless the density has a maximum there."], "values": {"mean_charges_e": {"Mg": 1.52, "Ga": -1.61, "Al": 0.23}, "charges_of_unlike_sites_e": {"Mg1": 1.54, "Mg2": 1.54, "Mg3": 1.48, "Ga1": -1.14, "Ga2": -1.5, "Ga3": -1.94}, "mean_basin_volumes_Å3": {"Mg": 7.1, "Ga": 30.9, "Al": 18.0}}, "structure": {"cell": {"a": 14.687, "b": 4.363, "c": 9.012, "beta": 128.41}, "sites": [["Mg", "2a", 0, 0, 0], ["Mg", "4i", 0.0816, 0, 0.7606], ["Mg", "4i", 0.1844, 0, 0.5384], ["Ga", "2d", 0, 0.5, 0.5], ["Ga", "4i", 0.27, 0, 0.1764], ["Ga", "4i", 0.4276, 0, 0.7277], ["Al", "4i", 0.3514, 0, 0.9566]], "relaxed_in": "r²SCAN", "starting_structure": "a calculated one from the Alexandria database"}, "ground_state": {"method": "r²SCAN", "program": "our DFT code", "energy_above_hull_meV_per_atom": 73, "magnetic_order": "none"}, "run_times": {"this_property": ["Our DFT code, r²SCAN single point with Bader charges (12 atoms, 432 k-points): 18 s on 16 vCPUs (AMD EPYC)."]}}